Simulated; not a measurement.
{"conductor": "NiSi (MnP type)", "space_group": "Pnma (62)", "shape": "a free-standing (010) film", "atoms_in_the_bare_cut's_repeat": "Ni8Si8", "cover_on_the_upper_face": "F", "nominal_thickness_nm_at_r²SCAN's_lattice": 0.67, "series": ["The (010) films of NiSi (MnP type), with F on the upper face", "Covers on the 0.67 nm (010) film of NiSi (MnP type)"], "about": "The ballistic conductance counts the channels that are open along the current, with the atoms at rest. It's the most that this perfect periodic structure could pass, with ideal contacts, and isn't a resistivity: a real line conducts far less once it's longer than a mean free path, and roughness can scatter its surface's states most.", "method": "Plane-wave PAW DFT in VASP, in r²SCAN, PBEsol and RPBE, at 450 eV, with the datasets F, Si and Ni, about 13 Å of vacuum and no dipole correction. The structure is r²SCAN's, and in PBEsol and RPBE it's scaled evenly to that method's own bulk volume, without being relaxed again. The self-consistent run, which gives the work function, has a Gaussian smearing of 0.06 eV, and k-points that span 60 Å or more. In its fixed potential we took the bands and their slopes at 162 k-points in r²SCAN. Our own script then continued each level linearly across its cell of that mesh, found the chemical potential at 300 K, and averaged the number of open channels over the electrons' energies. The bulk's values are calculated likewise, along the same direction. The nominal thickness is that of a layer that holds the conductor's atoms at the bulk's mean volume for an atom. The adsorption energy is over the bare film and half of a molecule of F2, at 0 K and with no zero-point energy, so a negative one binds. 1 fΩ m² is 10⁻¹⁵ Ω m², and one quantum is 77.5 µS.", "structure_found_by": "It's a flat cut through the crystal. It keeps r²SCAN's bulk lattice along its plane, in the shortest repeat. PBEsol relaxed all its atoms, both as cut and from a shaken start with no symmetry. The shaken one ended no lower, to within 6 meV, so r²SCAN then relaxed the other. Longer repeats and other packings weren't searched, so it needn't be the lowest form, and a real film might reconstruct or break up. One F atom in each repeat was then set on the upper face at 6 places in turn, and the whole film was shaken and relaxed in PBEsol. Those ended up to 1.68 eV apart, and r²SCAN relaxed the lowest, in any symmetry that it nearly had and that cost it no energy. Other coverages, other orders and starts beneath the face weren't tried. The cover has one atom in each repeat of the bare film, or 3.5 per nm². It's perfectly ordered, so it changes the bands but scatters nothing. Its atoms lie 5.1 Å apart, in rows that are 5.6 Å apart and run at 0° to [100] and 90° to [001]. r²SCAN's relaxation has 0.1 eV of smearing, and k-points that span 40 Å or more. With those it also tried a start with parallel moments and one with mixed signs. No moment of 0.1 μB stayed that lowers the cell by 3 meV, so the final runs start with no spin.", "tests": "Our sums gave free electrons' exact conductance within 1% in one, two and three dimensions, but they can miscount at a node or a small gap, usually upwards, unless the mesh there is very fine. Several metals' bulk conductances are within about 1% of those that a second code, our DFT code, gave by another method, and CoSi's and CuAl2's within 3%. A finer mesh moved most tested bulks' by at most about 1%. In seven films, of Cu, Ru, Mo, NiAl, MoP, CoSi and NbAs, a cutoff of 600 eV, 5 Å more vacuum, denser k-points or a finer mesh for the bands moved r²SCAN's conductance by at most 1.1%, its excess energy by 0.4% and its work function by 0.03 eV (0.7%). ", "lab_check": "The conductance hasn't been checked against measurements. The work functions missed our check, on 24 clean faces of ten elements, in films of 1.5 nm or more, against Derry, Kern and Worth's recommended values (as arXiv:1902.07811 quotes them). On average r²SCAN's were 0.28 eV (5.9%) off, PBEsol's 0.20 eV (4.2%) and RPBE's 0.41 eV (8.7%), mostly too low, where our mark was 5%. Their changes between faces were 38 to 43% off, against a mark of 35%, though about 89% had the right sign.", "results": {"r²SCAN": {"ballistic_conductance_along": {"[100]": {"in_quanta_of_2e2_over_h_per_nm_of_width": 4.5, "per_area_of_the_cross_section_per_fOhm_m2": 0.522, "the_bulk's_per_fOhm_m2": 0.647, "over_the_bulk's": 0.807, "over_the_bare_film's": 0.766, "quanta_with_the_chemical_potential_shifted_by_eV": {"-0.2": 3.46, "-0.1": 3.66, "+0.1": 5.06, "+0.2": 5.31}, "conductivity_over_the_bulk's_if_all_states_had_one_lifetime": 0.48}, "[001]": {"in_quanta_of_2e2_over_h_per_nm_of_width": 3.22, "per_area_of_the_cross_section_per_fOhm_m2": 0.373, "the_bulk's_per_fOhm_m2": 0.502, "over_the_bulk's": 0.743, "over_the_bare_film's": 0.763, "quanta_with_the_chemical_potential_shifted_by_eV": {"-0.2": 2.99, "-0.1": 2.8, "+0.1": 3.17, "+0.2": 3.74}, "conductivity_over_the_bulk's_if_all_states_had_one_lifetime": 0.374}}, "density_of_states_at_the_chemical_potential_per_eV_and_atom_of_the_conductor": 0.36, "the_bulk's_density_of_states": 0.248, "mean_of_the_two_faces'_work_functions_eV": 5.07, "adsorption_energy_eV_per_atom": -4.46}, "PBEsol": {"lengths_scaled_by": 0.9976, "ballistic_conductance_along": {"[100]": {"in_quanta_of_2e2_over_h_per_nm_of_width": 4.61, "per_area_of_the_cross_section_per_fOhm_m2": 0.537, "the_bulk's_per_fOhm_m2": 0.654, "over_the_bulk's": 0.821, "over_the_bare_film's": 0.779, "quanta_with_the_chemical_potential_shifted_by_eV": {"-0.2": 3.55, "-0.1": 3.83, "+0.1": 5.16, "+0.2": 5.35}, "conductivity_over_the_bulk's_if_all_states_had_one_lifetime": 0.496}, "[001]": {"in_quanta_of_2e2_over_h_per_nm_of_width": 3.25, "per_area_of_the_cross_section_per_fOhm_m2": 0.378, "the_bulk's_per_fOhm_m2": 0.511, "over_the_bulk's": 0.74, "over_the_bare_film's": 0.778, "quanta_with_the_chemical_potential_shifted_by_eV": {"-0.2": 3.18, "-0.1": 2.89, "+0.1": 3.16, "+0.2": 3.79}, "conductivity_over_the_bulk's_if_all_states_had_one_lifetime": 0.37}}, "density_of_states_at_the_chemical_potential_per_eV_and_atom_of_the_conductor": 0.37, "the_bulk's_density_of_states": 0.258, "mean_of_the_two_faces'_work_functions_eV": 5.07, "adsorption_energy_eV_per_atom": -4.21}, "RPBE": {"lengths_scaled_by": 1.0158, "ballistic_conductance_along": {"[100]": {"in_quanta_of_2e2_over_h_per_nm_of_width": 4.63, "per_area_of_the_cross_section_per_fOhm_m2": 0.529, "the_bulk's_per_fOhm_m2": 0.637, "over_the_bulk's": 0.83, "over_the_bare_film's": 0.811, "quanta_with_the_chemical_potential_shifted_by_eV": {"-0.2": 3.68, "-0.1": 3.85, "+0.1": 5.08, "+0.2": 5.07}, "conductivity_over_the_bulk's_if_all_states_had_one_lifetime": 0.487}, "[001]": {"in_quanta_of_2e2_over_h_per_nm_of_width": 3.0, "per_area_of_the_cross_section_per_fOhm_m2": 0.343, "the_bulk's_per_fOhm_m2": 0.49, "over_the_bulk's": 0.699, "over_the_bare_film's": 0.751, "quanta_with_the_chemical_potential_shifted_by_eV": {"-0.2": 3.33, "-0.1": 2.95, "+0.1": 3.17, "+0.2": 3.73}, "conductivity_over_the_bulk's_if_all_states_had_one_lifetime": 0.346}}, "density_of_states_at_the_chemical_potential_per_eV_and_atom_of_the_conductor": 0.397, "the_bulk's_density_of_states": 0.276, "mean_of_the_two_faces'_work_functions_eV": 4.9, "adsorption_energy_eV_per_atom": -4.04}}, "agreement_on_the_conductance_per_area": {"[100]": {"range_across_methods_as_percent_of_their_mean": 3, "it_is": "below the bulk's in every method"}, "[001]": {"range_across_methods_as_percent_of_their_mean": 10, "it_is": "below the bulk's in every method"}}, "inside_the_film": {"about": "In r²SCAN. The shares of the conductance along [100] weigh each state by its projections on the atoms' spheres, which favour d orbitals.", "layers": 4, "spacings_of_the_top_layers_in_the_bulk_and_here_A": [[1.669, 1.507], [1.669, 1.658], [1.669, 1.57]], "the_cover": {"atoms_per_nm2": 3.5, "height_over_the_conductor's_highest_atom_A": 1.48, "bonds_within_1.25_times_its_shortest_A": {"Si": [1.62]}, "percent_of_the_conductance": 0.6}, "percent_of_the_conductance_by_layer_from_the_top": [["Ni2Si2", 24.0], ["Ni2Si2", 21.8], ["Ni2Si2", 23.2], ["Ni2Si2", 30.4]]}, "structure_in_r²SCAN": {"repeat_A": [[5.1166, 0.0, 0.0], [0.0, 5.5713, 0.0]], "currents'_directions": {"[100]": [1.0, 0.0, 0.0], "[001]": [0.0, -1.0, 0.0]}, "atoms_A": [["Si", 4.171, 0.388, 7.525], ["Si", 1.62, -3.179, 7.562], ["Ni", 4.988, -1.745, 7.62], ["Ni", 2.45, -1.077, 7.609], ["Si", 3.434, -2.326, 9.169], ["Si", 0.884, -0.474, 9.132], ["Ni", 2.546, 1.045, 9.145], ["Ni", -0.018, -3.868, 9.15], ["Si", 4.149, 0.379, 10.777], ["Si", 1.579, -3.215, 10.76], ["Ni", 5.031, -1.722, 10.817], ["Ni", 2.435, -1.068, 10.872], ["Si", 3.43, -2.457, 12.33], ["Si", 0.862, -0.39, 12.477], ["Ni", 2.586, 1.059, 12.236], ["Ni", 0.027, -3.875, 12.213], ["F", 0.689, 4.538, 13.953]]}, "run_times": ["r²SCAN relaxation of a bulk crystal, in VASP, 2 runs (8 atoms): 88 to 351 s each on 16 vCPUs (AMD EPYC).", "r²SCAN bands of a bulk crystal, in VASP (8 atoms): 718 s on 32 vCPUs (AMD EPYC).", "PBEsol relaxation of a bulk crystal, in VASP, which ended unfinished (8 atoms): 273 s on 16 vCPUs (AMD EPYC).", "PBEsol relaxation of a bulk crystal, in VASP (8 atoms): 122 s on 16 vCPUs (AMD EPYC).", "PBEsol bands of a bulk crystal, in VASP (8 atoms): 364 s on 32 vCPUs (AMD EPYC).", "RPBE relaxation of a bulk crystal, in VASP, which ended unfinished (8 atoms): 314 s on 16 vCPUs (AMD EPYC).", "RPBE relaxation of a bulk crystal, in VASP (8 atoms): 87 s on 16 vCPUs (AMD EPYC).", "RPBE bands of a bulk crystal, in VASP (8 atoms): 421 s on 32 vCPUs (AMD EPYC).", "PBEsol relaxation of a film, in VASP, 9 runs (16 to 17 atoms): 175 to 1,608 s each on 16 vCPUs (AMD EPYC).", "r²SCAN relaxation of a film, in VASP, 2 runs (16 to 17 atoms): 623 to 1,339 s each on 16 vCPUs (AMD EPYC).", "r²SCAN single point of a film, in VASP, 5 runs (16 to 17 atoms): 392 to 1,191 s each on 16 vCPUs (AMD EPYC, Intel Xeon).", "r²SCAN bands of a film, in VASP, 2 runs (16 to 17 atoms): 1,113 to 3,021 s each on 16 vCPUs (AMD EPYC).", "r²SCAN single point of a bulk crystal, in VASP (8 atoms): 231 s on 16 vCPUs (AMD EPYC).", "PBEsol bands of a film, in VASP, 2 runs (16 to 17 atoms): 551 to 1,297 s each on 16 vCPUs (AMD EPYC).", "PBEsol single point of a bulk crystal, in VASP (8 atoms): 307 s on 16 vCPUs (AMD EPYC).", "RPBE bands of a film, in VASP, 2 runs (16 to 17 atoms): 478 to 1,662 s each on 16 vCPUs (AMD EPYC).", "RPBE single point of a bulk crystal, in VASP (8 atoms): 152 s on 16 vCPUs (AMD EPYC).", "PBEsol relaxation of a film, in VASP, which ended unfinished (17 atoms): 3,248 s on 16 vCPUs (AMD EPYC).", "r²SCAN relaxation of a molecule, in VASP, 2 runs (2 atoms): 22 to 31 s each on 16 vCPUs (AMD EPYC).", "r²SCAN single point of a molecule, in VASP (2 atoms): 42 s on 16 vCPUs (AMD EPYC).", "PBEsol single point of a film, in VASP (16 atoms): 180 s on 16 vCPUs (AMD EPYC).", "PBEsol relaxation of a molecule, in VASP, 2 runs (2 atoms): 6 to 47 s each on 16 vCPUs (AMD EPYC).", "PBEsol single point of a molecule, in VASP (2 atoms): 12 s on 16 vCPUs (AMD EPYC).", "RPBE single point of a film, in VASP (16 atoms): 179 s on 16 vCPUs (Intel Xeon).", "RPBE relaxation of a molecule, in VASP, 2 runs (2 atoms): 8 to 17 s each on 16 vCPUs (AMD EPYC).", "RPBE single point of a molecule, in VASP (2 atoms): 12 s on 16 vCPUs (AMD EPYC)."]}